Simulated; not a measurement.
{"series": "A molecule breaks one of a surface atom's bonds (the etchant: X₂; the proton's relay: none; the surface: Si(100)-(2×1), with one X on each dimer atom; the site: 1; the bond: to *Si (a back bond); the atom's end groups: X; the atom's bonds to the solid: 3; the atom's replaced neighbours: 1 Ge)", "what_changes": "the halogen X", "about": "These values are gathered from the members' own records, and the series may have further members that aren't given here. A pair of members is compared in the methods that have both. The methods disagree on it if two put it in opposite orders, each by more than any stated margin, and it's otherwise too close to tell if one is within that margin. Signs are counted likewise. A percentage is null where the mean size is within the margin. Agreement between methods doesn't show that they're right.", "quantities": [{"quantity": "the reaction energy, in eV", "methods_and_checks": ["Plane-wave PAW DFT on slabs in VASP 6.6.1, with no zero-point terms. A learned potential proposed the structures, r²SCAN+rVV10 converged them, and any other method is a single point on those. Where 17 saddles from the same search were set against experiments, mostly for small molecules on silicon and metals, r²SCAN+rVV10's energy from the gas was off by 0.38 eV on average (70% of their mean size), and too low in 16. Against seven measured activation energies of eliminations from silanes, halodisilanes and germanes in the gas, r²SCAN+rVV10 with zero-point terms was off by 0.18 eV on average (8%), and missed our mark on the changes between like reactions (0.28 eV off, or about 100% of their mean size). On those molecules ωB97M-V (7%) and CCSD(T) (5%) met our marks. The highest step of one atom's removal didn't predict the measured activation energies of eight whole etches of Si and SiO₂, and missed our mark. Three of those, all by halogens or their atoms, had a stage for which no path to a stable product was found, and the other five were off by 0.8 eV on average (about 80%). These checks, and any counts of repeated searches, are from calculations in our DFT code, another code. The quickest 26 of 28 steps that were searched afresh in both codes had the same sort of outcome, though in one a search found only a part of the path. Their r²SCAN+rVV10 barriers and other energies differed by a mean 0.018 eV (under 2%), and by at most 0.05 eV but for two reaction energies (0.13 and 0.28 eV), whose searches probably found different products. The other 2 weren't compared. RPBE has no dispersion term, so can put a state that dispersion binds, as it does a large adsorbed molecule, far too high. The methods' agreement is therefore also counted without it."], "members": [{"member": "F", "note": "Its own record lists a doubt. A search for the etchant's first reaction there has a record of its own.", "r²SCAN+rVV10": -7.25, "HSE06-D3(BJ)": -6.91, "rev-vdW-DF2": -6.82, "RPBE": -6.17}, {"member": "Cl", "note": "Its own record lists a doubt. A search for the etchant's first reaction there has a record of its own.", "r²SCAN+rVV10": -1.65, "HSE06-D3(BJ)": -1.52, "rev-vdW-DF2": -1.59, "RPBE": -0.17}], "agreement": {"margin": 0.03, "all methods but RPBE": {"on_each_member's_sign": {"agree": 2, "disagree": 0}, "on_each_pair's_order": {"agree": 1, "disagree": 0}}, "all methods": {"on_each_member's_sign": {"agree": 2, "disagree": 0}, "on_each_pair's_order": {"agree": 1, "disagree": 0}}, "HSE06-D3(BJ) against r²SCAN+rVV10": {"on_each_member's_sign": {"agree": 2, "disagree": 0}, "on_each_pair's_order": {"agree": 1, "disagree": 0}, "mean_difference": 0.235, "mean_absolute_difference_as_percent_of_the_mean_size": 5.3, "mean_absolute_difference_in_changes_between_members_as_percent_of_their_mean_size": 3.7}, "rev-vdW-DF2 against r²SCAN+rVV10": {"on_each_member's_sign": {"agree": 2, "disagree": 0}, "on_each_pair's_order": {"agree": 1, "disagree": 0}, "mean_difference": 0.245, "mean_absolute_difference_as_percent_of_the_mean_size": 5.5, "mean_absolute_difference_in_changes_between_members_as_percent_of_their_mean_size": 6.6}, "RPBE against r²SCAN+rVV10": {"on_each_member's_sign": {"agree": 2, "disagree": 0}, "on_each_pair's_order": {"agree": 1, "disagree": 0}, "mean_difference": 1.28, "mean_absolute_difference_as_percent_of_the_mean_size": 28.8, "mean_absolute_difference_in_changes_between_members_as_percent_of_their_mean_size": 7.1}}}]}